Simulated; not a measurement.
{"formula": "La2PdGa7", "space_group": "P4mm", "property": "surface energy and work function", "of": {"face": "(0 0 1)", "terminations": ["half a plane of La, with Ga at 1.09 Å beneath it as cut", "half a plane of La, with Ga at 1.39 Å beneath it as cut"]}, "method": {"name": "r²SCAN on a slab", "program": "dft", "known_error": "In our r²SCAN tests, work functions were 0.2 eV too low on average and up to 0.7 (37 faces of 16 crystals), and five elements' mean surface energies within 21% of measurement; compounds' are untested."}, "notes": ["The surface stress is rough: in our test on one face of a metal, it went from 0.8 to 1.9 N/m with the mesh and the thickness.", "The cut leaves half of one plane on each side, and a face that ends in a whole plane can have very different values.", "The cut breaks 41.6 La–Ga (3.29 to 3.52 Å) and 5.2 Ga–Ga (2.48 Å) bonds per nm², for the two new faces together.", "The slab's two sides differ, so its energy and stress are their means, and any pair of numbers is in the order of the terminations.", "The slab is bare and stoichiometric. A learned potential (PET-OMat) chose its cut and starting positions, from which r²SCAN relaxed it, with its middle held. A reconstruction may have been missed, and no other thickness was tried."], "values": {"mean_surface_energy_J_per_m2": 1.16, "work_function_eV": [2.85, 2.98], "mean_tensile_surface_stress_averaged_over_directions_N_per_m": 1.2, "outer_atoms_move_out_from_slab_middle_A": [{"La": -0.28}, {"La": -0.59}]}, "structure": {"cell": {"a": 4.384, "c": 10.483}, "sites": [["La", "1a", 0, 0, 0], ["La", "1b", 0.5, 0.5, 0.4941], ["Pd", "1a", 0, 0, 0.3579], ["Ga", "1a", 0, 0, 0.5933], ["Ga", "1b", 0.5, 0.5, 0.1039], ["Ga", "1b", 0.5, 0.5, 0.8674], ["Ga", "2c", 0.5, 0, 0.2438], ["Ga", "2c", 0.5, 0, 0.7372]], "relaxed_in": "r²SCAN", "starting_structure": "a guess, made by putting other elements into another crystal's structure, and relaxing or resizing it with learned potentials", "slab": {"atoms": 20, "thickness_A": 10.5, "surface_cell": {"a": 4.38, "b": 8.77, "gamma": 90.0}}}, "ground_state": {"method": "r²SCAN", "program": "dft", "energy_above_hull_meV_per_atom": 0, "magnetic_order": "none"}, "notes_on_the_results": {"notes": ["Another cut of this face gives 1.16 J/m², as the mean of its two sides."]}, "run_times": {"this_property": ["The learned potential PET-OMat, first guess at the structure, which DFT may not use (10 atoms): 9 s on 4 vCPUs (Intel Xeon).", "The learned potential PET-OMat, screening and relaxations of candidate slabs, 3 runs (at most 112 atoms): from 28 s (1 face) to 4.0 min (12 faces) on 16 vCPUs, summing to 5.0 min.", "r²SCAN relaxation in a fixed cell, 4 runs (cell with vacuum): from 9 s (10 atoms, 81 k-points, 6 steps) to 62 s (30 atoms, 36 k-points, 5 steps) on 16 vCPUs (AMD EPYC), summing to 2.4 min.", "r²SCAN single point, 7 runs: from 11 s (10 atoms, 1,183 k-points) to 2.1 min (30 atoms, 78 k-points, cell with vacuum) on 16 vCPUs, summing to 6.0 min.", "r²SCAN single point (10 atoms, 169 k-points, cell with vacuum): 66 s on 4 vCPUs (Intel Xeon).", "Together these used 3.6 vCPU-hours.", "These runs were for 4 cuts of its faces together."]}}